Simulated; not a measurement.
{"material": "Y on AlP(001)", "family": "semiconductors under one contact", "design": {"semiconductor": "AlP", "face": "(001)", "contact": "Y"}, "name": "Y on AlP(001)", "semiconductor": "AlP", "semiconductor_face": "(001)", "contact": "Y", "contact_structure": "hcp", "contact_space_group": "P6_3/mmc", "spin": "none, so any magnetic order is left out", "terminating_element": null, "segregated_element": null, "method": "Periodic cells of alternating semiconductor and contact, each with two interfaces and its own orientation of the contact, which takes the strain. The learned potential PET-MAD chose each cell's endings and arrangement. Our DFT code then relaxed all but the semiconductor's middle in r²SCAN (PAW, 480 eV). A barrier joins r²SCAN's Fermi level to the bulk's HSE06 band edges through the electrostatic potential in that middle, with spin–orbit coupling in the valence edge. It and the interface energy are means of the cell's two interfaces. The interface energy is against the bulk semiconductor and the strained contact, whose strain energy is the learned potential's, at the chemical potentials given, which are in the middle of any range that is left free, and against the pure element for any added atoms. That with no reservoir has each cell at the potentials that favour it least, of those that the two crystals allow. A relaxation has settled once its forces are under 0.12 eV/Å and the next step promises under 0.03 eV, or once they are under 0.35 eV/Å and two steps have gained under 0.03 eV.", "check_against_measurements": {"summary": "The calculated electron barriers were compared with 84 published values, for cleanly laid metals and a few silicides on 16 semiconductors, and their difference between two semiconductors under one contact was 0.42 eV off (root mean square), or 0.38 eV without two partly finished cases. Diamond, SiC, GaN and ZnO were then set aside, as their barriers had been 0.6 to 1.2 eV off in separate checks of changing the contact, and on the other eleven it was 0.30 eV off, against 0.58 eV for predicting none, with barriers that were 0.16 eV too low on average, and nearly 0.4 eV on ZnS, ZnTe and CdTe. The difference between two contacts on one III–V crystal was worse than predicting none, and so was that between two nitrides or other such compounds on Si or Ge. On Ge, counting a later comparison, six of the seven contacts that were calculated under 0.35 eV measure 0.49 to 0.60. The ordered alloys, InAs, GaSb, AlSb, AlP, BP, BAs, BeTe, CdSe, the polar faces of CdS, compound contacts on any of these but Si and Ge, hole barriers, interface energies and the effect of changing the face are unchecked.", "properties": {"electron barrier": {"bar": "missed, with an error in a change of 0.42 eV, against a bar of 0.40 and 1.50 for predicting no change, once two partly finished cases are counted", "least_change_taken_as_resolved": "0.45 eV"}}, "failed": {"a barrier's change between two contacts on one III–V crystal": "an error in a change of 0.22 eV, against a bar of 0.40 and 0.17 for predicting no change", "a barrier's change between two nitrides or other such compounds on Si or Ge": "an error in a change of 0.36 eV, against a bar of 0.40 and 0.26 for predicting no change"}}, "notes": ["every interface is clean and at 0 K; the search lets the outer 3 to 4 Å of each crystal mix, which for a reactive metal can take up most or all of the contact, as that may be only 11 Å thick", "the search is short and can miss the lowest arrangement, and the barriers have no image lowering or band bending", "the k-mesh is shifted to leave out the zone's centre, so states at a band's very edge aren't sampled; a negative barrier means that the Fermi level lies in the band, and its size is rough", "VASP supplied the band edges' small steps from the k-mesh to the true extrema, and the spin–orbit shift"], "caution": "Some of these results are doubtful; see the notes after them.", "electron_barrier_eV": 0.09, "hole_barrier_eV": 2.17, "hse06_band_gap_eV": 2.26, "interface_energy_J_per_m2": -2.26, "interface_energy_with_no_reservoir_J_per_m2": -1.65, "values_are": "means over the cells", "cells_without_a_result": 0, "barrier_standard_error_eV": 0.26, "barrier_standard_error_is": "from the difference between a cell's two interfaces", "chemical_potentials_against_the_elements_eV": {"Al": -0.75, "P": -0.75, "Y": 0.0}, "cells": [{"contact_face": "(10-10)", "contact_strains_percent": [-1.0, -3.9], "area_angstrom2": 59.9, "formula": "Al32P39Y28", "electron_barrier_eV": 0.09, "hole_barrier_eV": 2.17, "interface_energy_J_per_m2": -2.29, "rough_electron_barriers_at_the_semiconductors_upper_and_lower_faces_from_the_field_in_its_middle_eV": [0.59, -0.42], "k_mesh": [6, 2, 1], "largest_force_eV_per_angstrom": 0.045, "relaxation_settled": true, "thickest_mixed_layer_angstrom": 5.9, "contact_atoms": 28, "contact_atoms_over_3.6_angstrom_from_the_semiconductors": 3, "structure_from_the_learned_potential": {"lattice_angstrom": [[3.869, 3.869, 0.0], [-7.738, 7.738, 0.0], [3.291, -4.186, 37.481]], "species": ["Y", "Y", "P", "Y", "P", "Y", "Y", "Y", "Y", "Y", "Y", "P", "P", "P", "P", "Al", "Al", "Al", "Al", "P", "P", "P", "P", "Al", "Al", "Al", "Al", "P", "P", "P", "P", "Al", "Al", "Al", "Al", "P", "P", "P", "P", "Al", "Al", "Al", "Al", "P", "P", "P", "P", "Al", "Al", "Al", "Al", "P", "P", "P", "P", "Al", "Al", "Al", "Al", "P", "P", "P", "P", "Al", "Al", "Al", "Al", "P", "P", "P", "P", "Y", "Al", "Al", "Al", "Y", "Al", "P", "Y", "P", "Y", "Y", "P", "P", "Y", "Y", "P", "Y", "Y", "Y", "Y", "Y", "Y", "Y", "Y", "Y", "Y", "Y", "Y"], "cartesian_positions_angstrom": [[-0.079, 2.125, -13.517], [-6.515, 6.99, -15.025], [2.016, 3.914, -14.23], [-3.603, 5.75, -13.51], [-1.87, 7.913, -14.196], [-4.34, 9.227, -13.408], [0.219, 6.048, -13.503], [1.941, 3.902, -11.328], [-5.906, 7.652, -11.248], [-1.865, 3.939, -11.202], [-1.887, 7.773, -11.32], [-3.941, 9.617, -10.437], [0.047, 5.862, -10.44], [0.01, 1.947, -10.446], [-3.84, 5.839, -10.448], [1.92, 1.926, -8.865], [-1.917, 1.949, -8.862], [-5.798, 5.797, -8.867], [-1.918, 5.828, -8.854], [-1.931, 7.749, -7.522], [-5.817, 7.734, -7.53], [-1.922, 3.884, -7.528], [1.936, 3.873, -7.544], [-0.009, -0.002, -6.134], [0.009, 3.872, -6.134], [-3.861, 3.873, -6.135], [-3.876, 7.739, -6.135], [0.0, 1.935, -4.788], [0.0, 5.804, -4.788], [-3.869, 5.804, -4.788], [-3.869, 9.673, -4.788], [-1.935, 9.673, -3.42], [1.935, 1.935, -3.42], [1.935, 5.804, -3.42], [-1.935, 5.804, -3.42], [-5.804, 7.738, -2.052], [1.935, 3.869, -2.052], [-1.935, 3.869, -2.052], [-1.935, 7.738, -2.052], [-3.869, 3.869, -0.684], [-3.869, 7.738, -0.684], [0.0, 0.0, -0.684], [0.0, 3.869, -0.684], [-3.869, 5.804, 0.684], [-3.869, 9.673, 0.684], [0.0, 1.935, 0.684], [0.0, 5.804, 0.684], [1.935, 5.804, 2.052], [-1.935, 5.804, 2.052], [-5.804, 5.804, 2.052], [1.935, 1.935, 2.052], [-1.935, 3.869, 3.42], [-1.935, 7.738, 3.42], [-5.804, 7.738, 3.42], [1.935, 3.869, 3.42], [0.0, 0.0, 4.788], [0.0, 3.869, 4.788], [-3.869, 3.869, 4.788], [-3.869, 7.738, 4.788], [-0.003, 1.925, 6.216], [0.095, 5.795, 6.133], [-3.891, 5.812, 6.155], [-3.947, 9.684, 6.177], [-1.856, 5.725, 7.379], [-2.017, 9.642, 7.484], [-5.839, 9.666, 7.637], [1.962, 5.775, 7.618], [-1.727, 7.638, 8.788], [-2.043, 3.911, 8.852], [-5.705, 7.669, 8.961], [1.82, 3.883, 9.155], [-3.807, 5.68, 10.054], [-3.783, 11.074, 10.26], [-0.338, 4.43, 10.304], [-2.88, 8.624, 10.483], [-5.693, 9.108, 11.442], [-0.622, 7.0, 11.732], [-0.208, 2.963, 12.195], [1.857, 4.812, 12.364], [-3.647, 7.284, 12.383], [-2.383, 9.946, 12.987], [-2.202, 4.775, 13.458], [0.165, 6.303, 14.029], [3.032, 3.201, 14.409], [0.523, 1.903, 14.649], [-4.381, 8.009, 14.951], [-3.067, 5.839, 15.895], [-1.038, 7.714, 16.13], [1.577, 4.94, 16.192], [-3.479, 10.432, 17.036], [1.008, 1.861, 18.166], [-1.478, 4.279, 17.437], [-4.075, 7.019, 18.218], [2.878, 3.805, 20.492], [0.396, 6.389, 19.263], [-2.218, 8.93, 20.494], [-0.321, 3.38, 20.922], [-2.628, 5.689, 20.913], [-5.513, 8.164, 21.34]]}, "structure_relaxed_in_r2scan": {"lattice_angstrom": [[3.869, 3.869, 0.0], [-7.738, 7.738, 0.0], [3.311, -4.207, 37.479]], "species": ["Y", "Y", "P", "Y", "P", "Y", "Y", "Y", "Y", "Y", "Y", "P", "P", "P", "P", "Al", "Al", "Al", "Al", "P", "P", "P", "P", "Al", "Al", "Al", "Al", "P", "P", "P", "P", "Al", "Al", "Al", "Al", "P", "P", "P", "P", "Al", "Al", "Al", "Al", "P", "P", "P", "P", "Al", "Al", "Al", "Al", "P", "P", "P", "P", "Al", "Al", "Al", "Al", "P", "P", "P", "P", "Al", "Al", "Al", "Al", "P", "P", "P", "P", "Y", "Al", "Al", "Al", "Y", "Al", "P", "Y", "P", "Y", "Y", "P", "P", "Y", "Y", "P", "Y", "Y", "Y", "Y", "Y", "Y", "Y", "Y", "Y", "Y", "Y", "Y"], "cartesian_positions_angstrom": [[-0.088, 2.124, -13.497], [-6.452, 7.001, -15.043], [2.011, 3.916, -14.144], [-3.638, 5.72, -13.512], [-1.876, 7.845, -14.198], [-4.226, 9.303, -13.347], [0.234, 6.06, -13.468], [1.93, 3.9, -11.314], [-5.888, 7.664, -11.247], [-1.878, 3.944, -11.186], [-1.89, 7.755, -11.351], [-3.938, 9.621, -10.442], [0.05, 5.864, -10.47], [-0.0, 1.945, -10.444], [-3.849, 5.832, -10.435], [1.918, 1.913, -8.871], [-1.93, 1.949, -8.864], [-5.798, 5.798, -8.88], [-1.923, 5.822, -8.868], [-1.934, 7.745, -7.528], [-5.819, 7.726, -7.521], [-1.925, 3.882, -7.527], [1.931, 3.866, -7.544], [-0.01, -0.003, -6.15], [0.006, 3.871, -6.15], [-3.863, 3.87, -6.151], [-3.877, 7.738, -6.152], [0.0, 1.935, -4.788], [0.0, 5.804, -4.788], [-3.869, 5.804, -4.788], [-3.869, 9.673, -4.788], [-1.935, 9.673, -3.42], [1.935, 1.935, -3.42], [1.935, 5.804, -3.42], [-1.935, 5.804, -3.42], [-5.804, 7.738, -2.052], [1.935, 3.869, -2.052], [-1.935, 3.869, -2.052], [-1.935, 7.738, -2.052], [-3.869, 3.869, -0.684], [-3.869, 7.738, -0.684], [0.0, 0.0, -0.684], [0.0, 3.869, -0.684], [-3.869, 5.804, 0.684], [-3.869, 9.673, 0.684], [0.0, 1.935, 0.684], [0.0, 5.804, 0.684], [1.935, 5.804, 2.052], [-1.935, 5.804, 2.052], [-5.804, 5.804, 2.052], [1.935, 1.935, 2.052], [-1.935, 3.869, 3.42], [-1.935, 7.738, 3.42], [-5.804, 7.738, 3.42], [1.935, 3.869, 3.42], [0.0, 0.0, 4.788], [0.0, 3.869, 4.788], [-3.869, 3.869, 4.788], [-3.869, 7.738, 4.788], [0.005, 1.924, 6.196], [0.098, 5.796, 6.117], [-3.899, 5.804, 6.133], [-3.963, 9.688, 6.156], [-1.865, 5.718, 7.364], [-2.036, 9.645, 7.469], [-5.841, 9.669, 7.648], [1.97, 5.783, 7.616], [-1.78, 7.646, 8.717], [-1.999, 3.916, 8.837], [-5.7, 7.656, 8.932], [1.854, 3.888, 9.12], [-3.853, 5.603, 10.036], [-3.757, 10.965, 10.179], [-0.313, 4.419, 10.325], [-2.855, 8.515, 10.524], [-5.695, 9.066, 11.451], [-0.476, 7.01, 11.754], [-0.126, 2.952, 12.215], [1.923, 4.822, 12.309], [-3.712, 7.205, 12.377], [-2.516, 9.989, 12.966], [-2.115, 4.848, 13.457], [0.276, 6.346, 14.026], [3.043, 3.322, 14.411], [0.612, 1.969, 14.688], [-4.41, 7.907, 14.974], [-2.987, 5.843, 15.91], [-1.038, 7.786, 16.067], [1.589, 5.019, 16.23], [-3.57, 10.436, 17.0], [0.998, 1.827, 18.207], [-1.438, 4.281, 17.47], [-4.099, 7.026, 18.256], [2.817, 3.832, 20.532], [0.352, 6.458, 19.249], [-2.228, 8.907, 20.595], [-0.346, 3.396, 20.958], [-2.629, 5.731, 20.987], [-5.585, 8.205, 21.394]]}}, {"contact_face": "(10-10)", "contact_strains_percent": [5.0, 1.9], "area_angstrom2": 89.8, "formula": "Al54P62Y32", "electron_barrier_eV": 0.09, "hole_barrier_eV": 2.16, "interface_energy_J_per_m2": -2.23, "rough_electron_barriers_at_the_semiconductors_upper_and_lower_faces_from_the_field_in_its_middle_eV": [0.18, 0.0], "k_mesh": [4, 2, 1], "largest_force_eV_per_angstrom": 0.063, "relaxation_settled": true, "thickest_mixed_layer_angstrom": 4.3, "contact_atoms": 32, "contact_atoms_over_3.6_angstrom_from_the_semiconductors": 3, "structure_from_the_learned_potential": {"lattice_angstrom": [[7.738, 0.0, 0.0], [0.0, 11.608, 0.0], [-1.91, -2.026, 36.692]], "species": ["P", "Y", "Y", "Y", "Y", "Y", "Y", "Y", "Y", "P", "P", "P", "P", "P", "P", "Y", "Y", "Y", "Y", "Al", "Al", "Al", "Al", "Al", "Al", "P", "P", "P", "P", "P", "P", "Al", "Al", "Al", "Al", "Al", "Al", "P", "P", "P", "P", "P", "P", "Al", "Al", "Al", "Al", "Al", "Al", "P", "P", "P", "P", "P", "P", "Al", "Al", "Al", "Al", "Al", "Al", "P", "P", "P", "P", "P", "P", "Al", "Al", "Al", "Al", "Al", "Al", "P", "P", "P", "P", "P", "P", "Al", "Al", "Al", "Al", "Al", "Al", "P", "P", "P", "P", "P", "P", "Al", "Al", "Al", "Al", "Al", "Al", "P", "P", "P", "P", "P", "P", "Al", "Al", "Al", "Al", "Al", "Al", "P", "P", "P", "P", "P", "P", "Al", "Al", "Al", "Al", "Al", "Al", "Y", "Y", "Y", "Y", "P", "P", "P", "P", "P", "P", "Y", "Y", "Y", "Y", "Y", "Y", "Y", "Y", "P", "Y", "Y", "Y", "Y", "Y", "Y", "Y", "Y"], "cartesian_positions_angstrom": [[1.945, 4.923, -17.196], [3.852, 8.954, -16.141], [7.719, 8.99, -16.126], [3.933, 3.163, -16.501], [7.699, 3.131, -16.521], [5.781, 11.69, -16.187], [1.932, 11.769, -16.099], [5.797, 5.875, -14.645], [1.922, 5.82, -14.596], [3.807, 7.677, -13.704], [0.037, 7.68, -13.709], [0.051, -0.061, -13.996], [3.791, -0.056, -13.971], [0.047, 3.933, -13.818], [3.802, 3.939, -13.808], [5.788, 9.607, -13.27], [5.794, 2.026, -13.548], [1.919, 9.609, -12.869], [1.922, 2.028, -12.924], [4.468, 7.598, -11.443], [7.128, 7.601, -11.443], [4.484, 3.985, -11.538], [7.123, 3.982, -11.538], [4.318, 11.657, -11.583], [7.277, 11.656, -11.591], [3.827, 9.669, -10.354], [0.044, 9.67, -10.355], [0.073, 1.989, -10.349], [3.804, 1.99, -10.346], [3.871, 5.768, -10.163], [-0.0, 5.77, -10.168], [5.805, 9.678, -8.934], [5.808, 1.954, -8.948], [1.934, 9.683, -8.878], [1.936, 1.939, -8.853], [1.933, 5.789, -8.832], [5.806, 5.794, -8.793], [5.808, 11.62, -7.579], [1.934, 11.606, -7.525], [1.934, 3.86, -7.498], [5.805, 3.831, -7.506], [1.934, 7.75, -7.528], [5.805, 7.775, -7.521], [3.883, 0.001, -6.148], [3.872, 3.86, -6.127], [3.87, 7.748, -6.137], [-0.011, 0.001, -6.146], [-0.002, 3.861, -6.126], [-0.001, 7.748, -6.136], [3.869, 1.935, -4.788], [3.869, 5.804, -4.788], [3.869, 9.673, -4.788], [0.0, 1.935, -4.788], [0.0, 5.804, -4.788], [0.0, 9.673, -4.788], [5.804, 9.673, -3.42], [5.804, 1.935, -3.42], [5.804, 5.804, -3.42], [1.935, 9.673, -3.42], [1.935, 1.935, -3.42], [1.935, 5.804, -3.42], [5.804, 11.608, -2.052], [5.804, 3.869, -2.052], [5.804, 7.738, -2.052], [1.935, 11.608, -2.052], [1.935, 3.869, -2.052], [1.935, 7.738, -2.052], [0.0, 7.738, -0.684], [0.0, 0.0, -0.684], [0.0, 3.869, -0.684], [3.869, 7.738, -0.684], [3.869, 0.0, -0.684], [3.869, 3.869, -0.684], [0.0, 9.673, 0.684], [0.0, 1.935, 0.684], [0.0, 5.804, 0.684], [3.869, 9.673, 0.684], [3.869, 1.935, 0.684], [3.869, 5.804, 0.684], [1.935, 5.804, 2.052], [1.935, 9.673, 2.052], [1.935, 1.935, 2.052], [5.804, 5.804, 2.052], [5.804, 9.673, 2.052], [5.804, 1.935, 2.052], [1.935, 7.738, 3.42], [1.935, 11.608, 3.42], [1.935, 3.869, 3.42], [5.804, 7.738, 3.42], [5.804, 11.608, 3.42], [5.804, 3.869, 3.42], [3.869, 3.869, 4.788], [3.869, 7.738, 4.788], [3.869, 0.0, 4.788], [7.738, 3.869, 4.788], [7.738, 7.738, 4.788], [7.738, 0.0, 4.788], [3.868, 5.813, 6.185], [3.87, 9.658, 6.138], [3.866, 1.942, 6.19], [7.737, 5.813, 6.185], [7.739, 9.658, 6.138], [7.738, 1.942, 6.19], [1.936, 9.658, 7.46], [5.805, 9.653, 7.46], [5.802, 5.812, 7.549], [1.933, 5.815, 7.55], [5.802, 1.959, 7.571], [1.933, 1.958, 7.579], [1.932, 7.787, 8.959], [5.801, 7.781, 8.959], [5.8, 11.518, 8.857], [1.929, 11.514, 8.865], [5.804, 3.932, 8.988], [1.934, 3.937, 8.99], [3.863, 7.174, 10.205], [0.0, 7.172, 10.202], [7.731, 0.635, 10.029], [3.868, 0.632, 10.027], [3.872, 3.17, 10.144], [7.736, 3.172, 10.147], [5.799, 9.594, 11.365], [1.929, 9.607, 11.373], [5.795, 5.396, 11.747], [1.928, 5.372, 11.736], [7.713, 11.441, 12.224], [3.885, 11.439, 12.223], [3.867, 7.739, 12.559], [-0.002, 7.74, 12.553], [3.875, 3.552, 12.509], [7.717, 3.552, 12.51], [1.932, 1.61, 13.164], [5.797, 1.643, 13.302], [5.809, 7.418, 14.605], [1.926, 7.394, 14.591], [7.749, 10.194, 14.62], [3.846, 10.17, 14.61], [7.686, 4.513, 15.107], [3.915, 4.49, 15.121], [1.936, 0.308, 15.572], [4.044, 1.437, 16.932], [3.868, 7.192, 17.543], [7.676, 1.529, 17.007], [7.752, 7.136, 17.567], [2.096, 4.215, 18.25], [1.921, 10.088, 17.666], [5.682, 4.242, 18.297], [5.83, 10.039, 17.66]]}, "structure_relaxed_in_r2scan": {"lattice_angstrom": [[7.738, 0.0, 0.0], [0.0, 11.608, 0.0], [-1.902, -1.8, 36.664]], "species": ["P", "Y", "Y", "Y", "Y", "Y", "Y", "Y", "Y", "P", "P", "P", "P", "P", "P", "Y", "Y", "Y", "Y", "Al", "Al", "Al", "Al", "Al", "Al", "P", "P", "P", "P", "P", "P", "Al", "Al", "Al", "Al", "Al", "Al", "P", "P", "P", "P", "P", "P", "Al", "Al", "Al", "Al", "Al", "Al", "P", "P", "P", "P", "P", "P", "Al", "Al", "Al", "Al", "Al", "Al", "P", "P", "P", "P", "P", "P", "Al", "Al", "Al", "Al", "Al", "Al", "P", "P", "P", "P", "P", "P", "Al", "Al", "Al", "Al", "Al", "Al", "P", "P", "P", "P", "P", "P", "Al", "Al", "Al", "Al", "Al", "Al", "P", "P", "P", "P", "P", "P", "Al", "Al", "Al", "Al", "Al", "Al", "P", "P", "P", "P", "P", "P", "Al", "Al", "Al", "Al", "Al", "Al", "Y", "Y", "Y", "Y", "P", "P", "P", "P", "P", "P", "Y", "Y", "Y", "Y", "Y", "Y", "Y", "Y", "P", "Y", "Y", "Y", "Y", "Y", "Y", "Y", "Y"], "cartesian_positions_angstrom": [[1.955, 4.678, -17.28], [3.879, 8.893, -16.223], [7.712, 8.873, -16.216], [3.947, 3.046, -16.443], [7.664, 3.044, -16.493], [5.802, 11.673, -16.198], [1.915, 11.681, -16.119], [5.803, 5.866, -14.742], [1.93, 5.84, -14.767], [3.811, 7.67, -13.735], [0.051, 7.664, -13.727], [0.054, -0.037, -13.961], [3.808, -0.032, -13.978], [0.069, 3.976, -13.813], [3.796, 3.98, -13.799], [5.801, 9.591, -13.377], [5.808, 2.07, -13.527], [1.93, 9.596, -12.942], [1.927, 2.037, -13.025], [4.469, 7.64, -11.473], [7.135, 7.642, -11.467], [4.475, 3.992, -11.542], [7.144, 3.993, -11.551], [4.382, 11.639, -11.59], [7.218, 11.635, -11.585], [3.815, 9.676, -10.337], [0.055, 9.676, -10.333], [0.058, 1.984, -10.362], [3.816, 1.986, -10.359], [3.878, 5.796, -10.184], [-0.006, 5.795, -10.185], [5.804, 9.676, -8.96], [5.807, 1.954, -8.979], [1.936, 9.696, -8.878], [1.936, 1.937, -8.897], [1.935, 5.803, -8.863], [5.806, 5.802, -8.811], [5.805, 11.621, -7.589], [1.936, 11.623, -7.521], [1.936, 3.862, -7.518], [5.805, 3.832, -7.518], [1.936, 7.751, -7.523], [5.804, 7.779, -7.521], [3.885, 0.004, -6.169], [3.872, 3.861, -6.151], [3.872, 7.746, -6.152], [-0.014, 0.003, -6.169], [-0.001, 3.862, -6.15], [-0.001, 7.746, -6.152], [3.869, 1.935, -4.788], [3.869, 5.804, -4.788], [3.869, 9.673, -4.788], [0.0, 1.935, -4.788], [0.0, 5.804, -4.788], [0.0, 9.673, -4.788], [5.804, 9.673, -3.42], [5.804, 1.935, -3.42], [5.804, 5.804, -3.42], [1.935, 9.673, -3.42], [1.935, 1.935, -3.42], [1.935, 5.804, -3.42], [5.804, 11.608, -2.052], [5.804, 3.869, -2.052], [5.804, 7.738, -2.052], [1.935, 11.608, -2.052], [1.935, 3.869, -2.052], [1.935, 7.738, -2.052], [0.0, 7.738, -0.684], [0.0, 0.0, -0.684], [0.0, 3.869, -0.684], [3.869, 7.738, -0.684], [3.869, 0.0, -0.684], [3.869, 3.869, -0.684], [0.0, 9.673, 0.684], [0.0, 1.935, 0.684], [0.0, 5.804, 0.684], [3.869, 9.673, 0.684], [3.869, 1.935, 0.684], [3.869, 5.804, 0.684], [1.935, 5.804, 2.052], [1.935, 9.673, 2.052], [1.935, 1.935, 2.052], [5.804, 5.804, 2.052], [5.804, 9.673, 2.052], [5.804, 1.935, 2.052], [1.935, 7.738, 3.42], [1.935, 11.608, 3.42], [1.935, 3.869, 3.42], [5.804, 7.738, 3.42], [5.804, 11.608, 3.42], [5.804, 3.869, 3.42], [3.869, 3.869, 4.788], [3.869, 7.738, 4.788], [3.869, 0.0, 4.788], [7.738, 3.869, 4.788], [7.738, 7.738, 4.788], [7.738, 0.0, 4.788], [3.868, 5.817, 6.182], [3.868, 9.656, 6.127], [3.867, 1.94, 6.18], [7.739, 5.817, 6.183], [7.739, 9.656, 6.127], [7.739, 1.94, 6.18], [1.934, 9.649, 7.469], [5.804, 9.655, 7.466], [5.803, 5.831, 7.564], [1.934, 5.828, 7.569], [5.803, 1.947, 7.576], [1.934, 1.945, 7.581], [1.932, 7.797, 8.97], [5.802, 7.802, 8.957], [5.804, 11.514, 8.842], [1.932, 11.509, 8.842], [5.802, 3.927, 8.954], [1.933, 3.928, 8.965], [3.874, 7.119, 10.185], [-0.009, 7.12, 10.188], [7.738, 0.618, 10.022], [3.868, 0.616, 10.016], [3.872, 3.151, 10.114], [7.732, 3.153, 10.115], [5.803, 9.627, 11.402], [1.931, 9.628, 11.403], [5.798, 5.365, 11.787], [1.932, 5.351, 11.759], [7.727, 11.458, 12.217], [3.875, 11.458, 12.21], [3.867, 7.769, 12.528], [0.003, 7.764, 12.532], [3.874, 3.51, 12.452], [7.727, 3.508, 12.452], [1.936, 1.609, 13.248], [5.799, 1.616, 13.313], [5.809, 7.404, 14.6], [1.943, 7.358, 14.587], [7.723, 10.177, 14.609], [3.869, 10.167, 14.598], [7.69, 4.538, 14.997], [3.922, 4.491, 15.02], [1.923, 0.236, 15.624], [3.994, 1.473, 16.888], [3.909, 7.173, 17.494], [7.676, 1.549, 16.968], [7.744, 7.188, 17.508], [2.066, 4.32, 18.223], [1.958, 10.039, 17.642], [5.719, 4.297, 18.246], [5.803, 10.009, 17.652]]}}], "notes_on_the_results": {"notes": ["in cells 1 and 2 the two interfaces together are rich in the semiconductor's anions, as the search could choose among a face's endings and add atoms; a real contact with fewer to draw on could have another barrier", "at electron barriers under 0.04 eV the Fermi level is inside r²SCAN's own conduction band, whose electrons may hold the barrier up", "in all of its cells the two crystals have mixed, so the interface isn't abrupt: the barrier there is that of the mixed layer found, and not of the contact's own crystal and face, and the interface energy includes the heat of that reaction, as far as this thin cell and short search let it go", "the search could add or remove atoms at the chemical potentials given, as if from a reservoir, and the interface energy includes what that gained; had the two crystals been their only source, with pure elements left over, the same cells would give −1.65 J/m², or less if those elements reacted in turn"]}, "run_times": ["structure search with the learned potential PET-MAD, 3 runs (96 to 148 atoms): 542 to 786 s each on 16 vCPUs (AMD EPYC).", "r²SCAN relaxation in our DFT code, 2 runs (99 to 148 atoms): 81 to 114 s each on 16 vCPUs (AMD EPYC).", "r²SCAN single point in our DFT code (99 atoms): 306 s on 16 vCPUs (Intel Xeon).", "r²SCAN single point in our DFT code (148 atoms): 65 s on 16 vCPUs (AMD EPYC)."]}